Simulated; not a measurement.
{"material": "Bi₂Te₂S on MoSe₂", "family": "stacked monolayers of unlike semiconductors", "design": {"first": "MoSe2", "second": "Bi2Te2S"}, "what": "The band offsets of one monolayer on another. The barrier for an electron is the second sheet's conduction edge less the first's, and for a hole the first's valence edge less the second's. Where a sheet's two faces are of different elements, the one named last faces the other sheet. A polar sheet's free structure may be given either way up. No sheet's stability was tested. Structures are Cartesian, in Å.", "method": "The programs are VASP 6.6.1 (our patched build r9) and our DFT code, both without spin polarisation. Each free sheet is relaxed in r²SCAN+rVV10 in VASP, within its structure type, after a rough relaxation in PBEsol. Its band edges against the vacuum are from HSE06 in VASP, plus a shift by spin–orbit coupling. Its r²SCAN edges, which are given for comparison, are also VASP's, without the coupling. For MoSe₂, the spin–orbit shift is from r²SCAN in VASP. For Bi₂Te₂S, the spin–orbit shift is the difference between HSE06's bands with and without the coupling, in our DFT code. That sheet's bands are then interpolated onto a finer k-mesh, with the help of r²SCAN's bands with the coupling, also from our DFT code. A slightly strained common cell gives the spacing, the binding and the dipole that joining makes, which is added to the offsets. The stack is relaxed in r²SCAN+rVV10 in VASP, with no dipole correction. Its binding and dipole are from single points in r²SCAN+rVV10 in our DFT code, with a dipole correction and without spin–orbit coupling. The common cell stands for a twisted or incommensurate stack, on which the spacing and binding depend. The sheets' mixing of states and screening of each other are left out, as are excitons, and an alloy is one ordered cell. The check against measurements used only VASP, with spin–orbit shifts from r²SCAN, so the steps in our DFT code are untested against measurement.", "check_against_measurements": {"summary": "No barrier for electrons was scored against a measurement in this family. Five between dichalcogenides of Mo, W or Pt were missed by 0.07 eV on average (Baranowski 2017, Li 2021, Catanzaro 2023, Zhao 2024, Zhang 2025). The one that was found for another sheet, from MoS₂ into BN, is converted from two measurements for holes that disagree (Xing 2020, Huberich 2026), and the calculation is 1.3 eV under their mean. The barrier for holes failed its check, mostly through doubtful measurements that it missed by up to 2.8 eV, as from WSe₂ into SnS₂ (Zribi 2019). It was 0.4 to 0.5 eV too small into BN from three dichalcogenides (Ulstrup 2019, Sushko 2020, Magorrian 2022), and 0.4 too large from MoSe₂ into PbI₂ (Xiao 2020). From WS₂ into GaS it is 0.97 eV, against 0.58 for stoichiometric GaS and 0.92 for a sulphur-poor film (Lu 2021). The least change below is a guess from those misses. No binding energy was checked.", "properties": {"barrier for electrons": {"bar": "unchecked", "least_change_taken_as_resolved": "0.6 eV"}}, "failed": {"barrier for holes": "an error in a change of 1.12 eV, against a bar of 0.35 and 1.07 for predicting no change, mostly through three doubtful measurements among nine"}}, "caution": "Some of these results are doubtful; see the notes after them.", "first": {"name": "MoSe2", "formula": "MoSe2", "structure_type": "trigonal prisms, like MoS₂", "edges_against_the_facing_vacuum_eV": {"r2SCAN": {"valence": -5.551, "conduction": -3.987}, "HSE06": {"valence": -5.744, "conduction": -3.84}, "HSE06_with_spin_orbit_shift": {"valence": -5.643, "conduction": -3.849}}, "edges_in_this_cell's_zone": ["K", "K"], "gap_eV": 1.795, "least_direct_gap_eV": 1.795, "vacuum_rise_from_far_to_facing_side_eV": 0.0, "before_relaxing": {"symbols": ["Se", "Mo", "Se"], "cell": [[3.3536, 0.0, 0.0], [-1.6768, 2.904303, 0.0], [0.0, 0.0, 17.349461]], "positions": [[-0.0, 1.936202, 7.0], [0.0, 0.0, 8.674731], [-0.0, 1.936202, 10.349461]]}, "relaxed": {"symbols": ["Se", "Mo", "Se"], "cell": [[3.307754, 0.0, 0.0], [-1.653877, 2.864599, 0.0], [0.0, 0.0, 17.318361]], "positions": [[-0.0, 1.909733, 7.0], [-0.0, 0.0, 8.65918], [-0.0, 1.909733, 10.318361]]}}, "second": {"name": "Bi2Te2S", "formula": "Bi2Te2S", "structure_type": "five planes, like Bi₂Te₃", "edges_against_the_facing_vacuum_eV": {"r2SCAN": {"valence": -5.664, "conduction": -4.424}, "HSE06": {"valence": -5.842, "conduction": -4.404}, "HSE06_with_spin_orbit_shift": {"valence": -5.607, "conduction": -5.032}}, "edges_in_this_cell's_zone": ["0.12 Å⁻¹ from Γ", "Γ"], "gap_eV": 0.576, "least_direct_gap_eV": 0.724, "vacuum_rise_from_far_to_facing_side_eV": 0.0, "before_relaxing": {"symbols": ["Te", "Bi", "S", "Bi", "Te"], "cell": [[4.5, 0.0, 0.0], [-2.25, 3.897114, 0.0], [0.0, 0.0, 18.231097]], "positions": [[0.0, 0.0, 7.0], [0.0, 2.598076, 8.5], [2.25, 1.299038, 9.115549], [0.0, 0.0, 9.731097], [0.0, 2.598076, 11.231097]]}, "relaxed": {"symbols": ["Te", "Bi", "S", "Bi", "Te"], "cell": [[4.242655, 0.0, 0.0], [-2.121328, 3.674247, 0.0], [0.0, 0.0, 21.050007]], "positions": [[0.0, 0.0, 7.0], [0.0, 2.449498, 8.779352], [2.121328, 1.224749, 10.525004], [-0.0, 0.0, 12.270655], [0.0, 2.449498, 14.050007]]}}, "alignment": "type I, with both carriers lowest in Bi₂Te₂S", "barriers_from_first_into_second_eV": {"electron": -1.182, "hole": -0.037}, "stack": {"principal_strains": [[-0.0151, -0.0151], [0.0158, 0.0158]], "spacing_A": 3.621, "rigid_binding_meV_per_A2": 15.3, "rise_of_second_sheet_by_the_dipole_eV": 0.001, "before_relaxing": {"symbols": ["Se", "Mo", "Se", "Se", "Mo", "Se", "Se", "Mo", "Se", "Se", "Mo", "Se", "Se", "Mo", "Se", "Se", "Mo", "Se", "Se", "Mo", "Se", "Te", "Bi", "S", "Bi", "Te", "Te", "Bi", "S", "Bi", "Te", "Te", "Bi", "S", "Bi", "Te", "Te", "Bi", "S", "Bi", "Te"], "cell": [[8.61943, 0.0, 0.0], [4.309715, 7.464645, 0.0], [0.0, 0.0, 27.797368]], "positions": [[8.61943, 4.97643, 7.0], [7.388083, 6.398267, 8.65918], [8.61943, 4.97643, 10.318361], [3.078368, 3.910052, 7.0], [10.466451, 5.331889, 8.65918], [3.078368, 3.910052, 10.318361], [6.156736, 2.843674, 7.0], [4.925389, 4.265511, 8.65918], [6.156736, 2.843674, 10.318361], [9.235104, 1.777296, 7.0], [8.003757, 3.199134, 8.65918], [9.235104, 1.777296, 10.318361], [3.694042, 0.710918, 7.0], [2.462694, 2.132756, 8.65918], [3.694042, 0.710918, 10.318361], [11.082125, 7.109185, 7.0], [5.541062, 1.066378, 8.65918], [11.082125, 7.109185, 10.318361], [5.541063, 6.042808, 7.0], [0.0, 0.0, 8.65918], [5.541063, 6.042808, 10.318361], [2.464858, 3.902322, 20.797368], [4.619715, 2.658215, 19.018016], [2.464857, 1.414107, 17.272364], [2.464858, 3.902322, 15.526713], [4.619715, 2.658215, 13.747361], [6.774573, 3.902322, 20.797368], [8.92943, 2.658215, 19.018016], [6.774572, 1.414107, 17.272364], [6.774573, 3.902322, 15.526713], [8.92943, 2.658215, 13.747361], [0.31, 0.17, 20.797368], [6.774573, 6.390537, 19.018016], [4.619715, 5.146429, 17.272364], [0.31, 0.17, 15.526713], [6.774573, 6.390537, 13.747361], [4.619715, 0.17, 20.797368], [11.084288, 6.390537, 19.018016], [8.92943, 5.146429, 17.272364], [4.619715, 0.17, 15.526713], [11.084288, 6.390537, 13.747361]]}, "relaxed": {"symbols": ["Se", "Mo", "Se", "Se", "Mo", "Se", "Se", "Mo", "Se", "Se", "Mo", "Se", "Se", "Mo", "Se", "Se", "Mo", "Se", "Se", "Mo", "Se", "Te", "Bi", "S", "Bi", "Te", "Te", "Bi", "S", "Bi", "Te", "Te", "Bi", "S", "Bi", "Te", "Te", "Bi", "S", "Bi", "Te"], "cell": [[8.61943, 0.0, 0.0], [4.309715, 7.464645, 0.0], [0.0, 0.0, 27.943969]], "positions": [[8.618204, 4.97881, 7.008229], [7.387354, 6.396834, 8.688646], [8.621758, 4.977045, 10.371339], [3.077233, 3.910537, 7.007947], [10.46413, 5.33231, 8.683395], [3.074318, 3.911745, 10.367288], [6.1586, 2.847004, 7.005769], [4.92363, 4.263057, 8.684725], [6.163919, 2.844676, 10.361583], [9.238712, 1.781028, 7.001413], [8.007005, 3.200854, 8.682832], [9.237279, 1.76699, 10.347941], [3.69134, 0.708183, 7.00752], [2.465313, 2.132405, 8.683428], [3.695075, 0.710819, 10.367068], [11.076064, 7.109032, 7.0], [5.538507, 1.07092, 8.678767], [11.082743, 7.118446, 10.342928], [5.544857, 6.036377, 7.00409], [-8e-06, -0.00215, 8.66845], [5.530922, 6.041291, 10.356617], [2.465985, 3.902566, 20.943583], [4.619462, 2.657536, 19.194131], [2.466369, 1.404737, 17.463445], [2.465651, 3.9033, 15.742413], [4.614414, 2.658273, 13.973493], [6.77464, 3.900685, 20.943622], [8.927032, 2.657216, 19.191682], [6.782056, 1.415488, 17.462687], [6.775241, 3.902972, 15.736707], [8.923466, 2.671254, 13.984021], [0.309613, 0.170099, 20.943969], [6.774517, 6.391538, 19.190471], [4.618469, 5.151883, 17.462847], [0.31171, 0.169586, 15.739138], [6.786378, 6.394128, 13.975977], [4.619552, 0.171019, 20.943642], [11.085188, 6.389561, 19.191585], [8.928385, 5.147248, 17.464525], [4.615234, 0.170093, 15.738491], [11.083736, 6.374636, 13.989144]]}}, "notes_on_the_results": {"warnings": ["One barrier is too near zero for this method to settle the type of alignment."]}, "run_times": ["HSE06 bands of a free sheet in our DFT code, on 12×12 k-points (5 atoms): 15 s on 16 vCPUs (AMD EPYC).", "HSE06 bands of a free sheet with spin–orbit coupling in our DFT code, on 12×12 k-points (5 atoms): 1,096 s on 16 vCPUs (Intel Xeon).", "r²SCAN bands of a free sheet with spin–orbit coupling in our DFT code, on 24×24 k-points (5 atoms): 25 s on 16 vCPUs (Intel Xeon).", "single point in r²SCAN+rVV10, in our DFT code, 3 runs (20 to 41 atoms): 38 to 49 s each on 8 vCPUs (AMD EPYC, Intel Xeon)."]}